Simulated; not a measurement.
{"formula": "Cu2MnSiTe4", "space_group": "I-42m", "property": "magnetic ground state among collinear orders", "method": {"name": "r²SCAN+rVV10", "program": "dft", "known_error": "On insulators without a U in our tests, it told rightly whether a magnet has a net moment or is an antiferromagnet in 124 of 135, missed measured ordered moments by 0.4 μB on average, and gave an order to 9 of 22 that really have none. Its competing phases and elements may have used one too. Put on one zero, their energies agreed within 0.13 meV per atom in nine of ten, but about one magnetic run in fifty ended in another state."}, "notes": ["The moments are spins alone, and a site's is that within a sphere whose radius is about 0.4 of its atom's shortest bond.", "The values with spin–orbit coupling rest on a further run, with no atom moved and the spins started along c. All the others leave it out.", "Without a U, the gap in r²SCAN+rVV10 of a compound with moments on an open d shell can be several times too narrow.", "With spin–orbit coupling a gap in r²SCAN+rVV10 is usually too narrow, so it needn't be nearer the real one than the gap without."], "caution": "Some of these results are doubtful; see the notes after them.", "values": {"magnetic_order": "antiferromagnetic", "kind_of_order_is_decided_in_this_method": true, "net_moment_μB_per_formula_unit": 0.0, "site_moments_μB": {"Mn": [4.34, -4.34]}, "with_spin_orbit": {"sizes_of_spin_moments_μB": {"Mn": 4.33}}, "without_it_on_the_same_k_points": {"sizes_of_spin_moments_μB": {"Mn": 4.33}}, "list_of_orders": [{"order": "the ground state's order (spins opposed in half of the Mn–Mn pairs at 6.05 Å and half at 7.26 Å)", "energy_meV_per_magnetic_atom": -10.7}, {"order": "spins opposed in all of the Mn–Mn pairs at 6.05 Å and half at 7.26 Å", "energy_meV_per_magnetic_atom": -5.6}, {"order": "spins opposed in none of the Mn–Mn pairs at 6.05 Å and all at 7.26 Å", "energy_meV_per_magnetic_atom": -5.3}, {"order": "parallel spins", "energy_meV_per_magnetic_atom": 0}]}, "structure": {"cell": {"a": 6.048, "c": 11.737}, "sites": [["Cu", "4d", 0, 0.5, 0.25], ["Mn", "2a", 0, 0, 0], ["Si", "2b", 0, 0, 0.5], ["Te", "8i", 0.2368, 0.2368, 0.3687]], "relaxed_in": "r²SCAN+rVV10", "starting_structure": "a calculated one from the Materials Project"}, "ground_state": {"method": "r²SCAN+rVV10", "program": "dft", "energy_above_hull_meV_per_atom": 23}, "notes_on_the_results": {"notes": ["By their coarse meshes of k-points, the list's energies can be several meV off.", "Spins are opposed in half of the Mn–Mn pairs at 6.05 Å and in half at 7.26 Å. The spins form alternating (101) layers, 5.4 Å apart. With its spins parallel, the net moment is 5.00 μB per formula unit, which counts the spin outside the spheres too.", "This is the lowest state found from four collinear starts. The list's distances and energies, per Mn, are from rougher runs with fewer k-points, on the structure relaxed from parallel spins. With the full k-points, and relaxed only where that promised a gain, this state lies 9.2 meV per Mn below parallel spins. Relaxing this order promised next to no gain, so its structure is the one to which the parallel start relaxed."]}}